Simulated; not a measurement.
{"formula": "AgAlTe2", "space_group": "I-42d", "property": "Seebeck coefficient against doping and temperature", "of": {"carriers": "electrons"}, "method": {"name": "Boltzmann equation at a constant relaxation time, on HSE06's bands with spin–orbit coupling, as our own script fitted them to its levels and r²SCAN's", "program": "The DFT code and BoltzTraP2 26.3.1", "known_error": "In our only tests with gaps over 1 eV in r²SCAN, on three oxides and TiCoSb, whose gaps reach 2.2 eV, it fell short of all 14 measured coefficients, typically by a third."}, "notes": ["BoltzTraP2 interpolated the bands from 123 k-points that symmetry leaves distinct, and misses further points near the edges by about 4 meV.", "Each mass is that of one parabolic band with as many electrons and the same conductivity or Seebeck coefficient.", "The values without an axis are for grains of all orientations side by side.", "While one sign of carrier conducts, the coefficient depends on how the relaxation time changes with energy, and not on its length. The second set of values has scattering in proportion to the density of states, which in doped crystals missed measurements by more, nearly always falling short, and sometimes had the wrong sign.", "Doping only moves the Fermi level in the static crystal's bands, which is crude at 10²¹ per cm³. Phonon drag and polarons are left out, and whether the crystal can be so doped or so heated isn't calculated.", "The remaining notes are on the crystal's structure and ground state.", "r²SCAN+rVV10 puts Cu's and Ag's filled d levels too high, so such a compound's gap is typically 0.6 to 1.1 eV too narrow, and can close.", "With spin–orbit coupling a gap in r²SCAN+rVV10 is usually too narrow, so it needn't be nearer the real one than the gap without."], "caution": "Some of these results are doubtful; see the notes after them.", "structure": {"cell": {"a": 6.346, "c": 12.017}, "sites": [["Ag", "4a", 0, 0, 0], ["Al", "4b", 0, 0, 0.5], ["Te", "8d", 0.2708, 0.25, 0.125]], "relaxed_in": "r²SCAN+rVV10", "starting_structure": "a measured one from the Crystallography Open Database"}, "values": {"net_doping_per_cm3": [1e+18, 1e+19, 1e+20, 1e+21], "seebeck_coefficient_microvolt_per_K": {"300 K": [-248, -90, -27, null], "600 K": [-339, -159, -71, null], "900 K": [-408, -224, -127, null]}, "seebeck_coefficient_with_scattering_by_density_of_states_microvolt_per_K": {"300 K": [-197, -54, 7, null], "600 K": [-281, -105, 9, null], "900 K": [-335, -148, -10, null]}, "seebeck_coefficient_by_axis_microvolt_per_K": {"a": {"300 K": [-248, -91, -27, null], "600 K": [-339, -159, -74, null], "900 K": [-409, -225, -132, null]}, "c": {"300 K": [-247, -90, -26, null], "600 K": [-338, -158, -66, null], "900 K": [-405, -220, -117, null]}}, "conductivity_over_relaxation_time_1e18_per_ohm_m_s": {"300 K": [0.18, 1.7, 11, null], "600 K": [0.17, 1.6, 10, null], "900 K": [0.15, 1.4, 9.2, null]}, "conductivity_over_relaxation_time_by_axis_1e18_per_ohm_m_s": {"a": {"300 K": [0.18, 1.7, 11, null], "600 K": [0.16, 1.5, 10, null], "900 K": [0.14, 1.4, 9.2, null]}, "c": {"300 K": [0.19, 1.8, 11, null], "600 K": [0.17, 1.6, 11, null], "900 K": [0.15, 1.4, 9.2, null]}}, "fermi_level_above_the_conduction_band_bottom_eV": {"300 K": [0.0, 0.11, 0.41, null], "600 K": [-0.07, 0.08, 0.38, null], "900 K": [-0.17, 0.03, 0.32, null]}, "conductivity_mass_in_electron_masses": {"300 K": [0.15, 0.17, 0.25, null], "600 K": [0.17, 0.18, 0.27, null], "900 K": [0.19, 0.2, 0.31, null]}, "seebeck_mass_in_electron_masses": {"300 K": [0.14, 0.15, 0.19, null], "600 K": [0.15, 0.15, 0.26, null], "900 K": [0.17, 0.18, 0.35, null]}, "highest_power_factor_over_relaxation_time_1e10_W_per_m_K2_s": {"300 K": 2.0, "600 K": 16, "900 K": 41}, "doping_at_that_power_factor_per_cm3": {"300 K": 2e+20, "600 K": 2e+20, "900 K": 4e+20}, "seebeck_coefficient_at_that_power_factor_microvolt_per_K": {"300 K": -36, "600 K": -93, "900 K": -133}, "with_a_coefficient_of_at_least_100_microvolt_per_K": {"highest_power_factor_over_relaxation_time_1e10_W_per_m_K2_s": {"300 K": 1.5, "600 K": 4.0}, "doping_at_that_power_factor_per_cm3": {"300 K": 5e+18, "600 K": 2e+19}, "seebeck_coefficient_at_that_power_factor_microvolt_per_K": {"300 K": -134, "600 K": -132}}, "gap_of_these_bands_eV": 1.94}, "ground_state": {"method": "r²SCAN+rVV10", "program": "dft", "energy_above_hull_meV_per_atom": 0, "magnetic_order": "none"}, "notes_on_the_results": {"notes": ["The bands are r²SCAN's, corrected by a fit to HSE06's own levels at 37 k-points. Near the edges the fit misses a point that is left out of it by about 2 meV, on average.", "The bands have a gap of 1.94 eV, against a gap of 1.59 eV in r²SCAN with spin–orbit coupling.", "Within 0.3 eV of their bottom, the conduction bands have minima at Γ (one valley).", "A null Seebeck coefficient at one doping is where the Fermi level would lie over 0.5 eV beyond the gap, which wasn't calculated.", "The highest power factor is sought among the dopings of 10¹⁷ to 10²¹ per cm³ that give the coefficient the carriers' own sign, and leave the Fermi level within 0.5 eV of the gap. At 300, 600 and 900 K it is still rising at one of those limits. At 300 and 600 K its coefficient is under 100 μV/K in size, so the carriers' own conduction of heat would leave a poor thermoelectric."]}, "run_times": {"this_property": ["r²SCAN single point, 2 runs (8 atoms): 8 s (36 k-points) and 14 s (147 k-points) on 4 vCPUs (Intel Xeon).", "r²SCAN single point with band energies, 2 runs (8 atoms, 36 k-points): 11 s (bands at 3 k-points) and 27 s (bands at 49 k-points) on 4 vCPUs (Intel Xeon).", "r²SCAN+SOC single point with band energies, 3 runs (8 atoms, 36 k-points): from 19 s (bands at 20 k-points) to 62 s (bands at 57 k-points) on 16 vCPUs, summing to 2.0 min.", "r²SCAN+SOC single point with band energies, 2 runs (8 atoms, 36 k-points): 29 s (bands at 8 k-points) and 44 s (bands at 5 k-points) on 4 vCPUs (AMD EPYC).", "Gaussian-process model of a hybrid's correction to the bands, 3 runs: 1 s each on 4 vCPUs (AMD EPYC), summing to 3 s.", "HSE06+SOC single point with band energies, 2 runs (8 atoms, 16 k-points, light settings): 4.6 min (bands at 18 k-points) and 4.8 min (bands at 14 k-points) on 16 vCPUs (AMD EPYC).", "BoltzTraP2, band interpolation and Boltzmann transport (8 atoms, 14 bands, 123 irreducible k-points): 8 s on 4 vCPUs (AMD EPYC).", "BoltzTraP2, band interpolation and search for valleys (8 atoms, 14 bands, 123 irreducible k-points): 7 s on 4 vCPUs (AMD EPYC).", "Together these used 3.2 vCPU-hours."]}}